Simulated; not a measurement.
{"material": "A free film of wurtzite (P6₃mc) GaN with (11-20) faces, 10 layers of cations thick, at its crystal's own lattice, with 1 × (H2O taken up) on each face of the cell", "series": ["A free film of a compound in the phase wurtzite (P6₃mc) with (11-20) faces, 10 layers of cations thick, at its crystal's own lattice, with 1 × (H2O taken up) on each face of the cell. What changes is the compound.", "A free film of wurtzite (P6₃mc) GaN with (11-20) faces, 10 layers of cations thick, at its crystal's own lattice, with both faces ended alike. What changes is the ending.", "A free film of wurtzite (P6₃mc) GaN with (11-20) faces, 10 layers of cations thick, at its crystal's own lattice, with n × (H2O taken up) on each face of the cell. What changes is the number n."], "method": "Plane-wave PAW DFT in VASP 6.6.1, with static nuclei and a 600 eV cutoff, on a neutral periodic film of Ga20N20H4O2 with 14 Å of vacuum and a dipole correction. It was cut from the crystal's r²SCAN+rVV10 structure (indexed on a cell of 3.185, 3.185 and 5.188 Å at 90.0°, 90.0° and 120.0°), with a face of 5.188 × 5.516 Å at 90.0°. Energies are on a 2×3 k-mesh that is shifted off Γ. Levels are on a 4×4 one with Γ, which can miss a band's edge, and so are HSE06's energies, as differences from r²SCAN+rVV10's. One-shot HSE06 is HSE06's energy and levels on r²SCAN+rVV10's orbitals, without self-consistency. There is no vibrational energy, substrate or electrode. The learned potential PET-MAD, with an electrostatic term of ours, relaxed 453 arrangements of a face on 1 cut of the crystal, with the inside held, and then 45 whole films. It also relaxed 3 starts made from the forms that like films take at another thickness or strain, in a smaller cell or in a like compound. With steps from PET-MAD, r²SCAN+rVV10 relaxed 3 structures, and this is the lowest that keeps the phase. The others ended +0.11 and +0.22 eV from it. No larger cell was searched, and no other phase unless this film or a like one fell into it. Every atom was free, with no symmetry. The other functionals' values are single points on that structure and on its crystal's. By our own marks, a film keeps its phase if at most a twentieth of its middle layers' bonds break, as few are new, and as vectors they lie within 0.28 Å of the crystal's on average. A bond that moves by over 1.2 Å counts as broken.", "known_errors": ["r²SCAN+rVV10's adsorption energies of water, with no vibrations, against 10 heats measured on oxides' powders: 39% off on average (our mark is 25%), and 10 are too large in size; the changes between them are 59% off (mark 50%), and 26 of 33 go the right way. This missed our marks.", "r²SCAN+rVV10's adsorption energies of water and ammonia, with no vibrations, against 6 from thermal desorption off single faces of TiO2 and MgO: 24% off on average (our mark is 25%), and 5 are too large in size; the changes between them are 40% off (mark 50%), and 6 of 6 go the right way. This met our marks.", "r²SCAN+rVV10's surface energies with water, against 7 measured on powders: 62% off on average (our mark is 25%), and 0 are too large in size; the changes between them are 92% off (mark 50%), and 13 of 17 go the right way. This missed our marks.", "The crystals' ionisation energies in HSE06, one-shot or self-consistent, against 9 from photoemission on oxides and GaN: 7% off on average (our mark is 10%), and 3 are too large in size; the changes between them are 71% off (mark 50%), and 24 of 27 go the right way. This missed our marks.", "A search with twice the effort, from another seed, found a lower form, by over 0.02 J/m², in 3 of 34 films with an ending or moved ions that keep their phase. The largest gain was 0.09 J/m², or 8% of their mean surface energy.", "The records give the forms so found, but a film with no such start may have missed as much.", "With hydrogen on the faces, the levels depend on which of several nearly tied arrangements is lowest. In 33 of our first 94 watered films with several forms, those within 0.1 eV of each other differed by over 0.5 eV in the vacuum's step, and by up to 1.9 eV, or 30% of an ionisation energy.", "In PBEsol, Quantum ESPRESSO's energies for each area differ from VASP's by 1.1% on average, in 82 of our bare films.", "On average over the 22 of our bare GaN films that had both, one-shot HSE06 differs from self-consistent HSE06 by 0.2% in the energy for each area, +0.15 eV (+2.4%) in the ionisation energy and -0.00 eV (-0.1%) in the gap."], "thickness_at_the_crystal's_density_nm": 1.59, "r²SCAN+rVV10_phase": "Of the 48 bonds that its middle has as cut, it has broken 0, and it has made 0 new. As vectors they lie 0.02 Å from the crystal's. The coordination there is 4.0. So it keeps its phase.", "energies": {"about": "The film's energy over that of its crystal and the gases, for the area of its two faces, so it's their mean. The cell takes up 2 H2O, as free molecules at 0 K.", "surface_energy_J_per_m2": {"r²SCAN+rVV10": 0.95, "r²SCAN": 0.793, "PBEsol": 0.741, "LDA": 0.723, "one-shot HSE06": 0.79, "spread_as_percent_of_the_main_value": 24}, "the_compound's_usual_phase": "wurtzite (P6₃mc)", "the_film's_energy_over_that_phase's_crystal_and_the_gases_meV_per_cation": {"r²SCAN+rVV10": 169.8, "r²SCAN": 141.7, "PBEsol": 132.4, "LDA": 129.1, "one-shot HSE06": 141.1}, "coverage": "3.49 × (H2O taken up) per nm²", "energy_of_the_change_from_the_bare_film_eV": {"for": "each (H2O taken up)", "r²SCAN+rVV10": -2.217, "r²SCAN": -2.09, "PBEsol": -2.006, "LDA": -2.354, "one-shot HSE06": -1.937, "methods_agree_on_the_sign": "yes"}}, "r²SCAN+rVV10_stress": {"about": "The film's stress beyond its crystal's, as the mean of its two faces. It's positive where a face would shrink, and x is along the cell's first axis.", "surface_stress_N_per_m": {"xx": -0.3, "yy": -0.27, "xy": 0.0}}, "r²SCAN+rVV10_polarisation": {"cations'_mean_shift_against_the_anions_along_x_y_and_the_normal_A": {"in_the_crystal": [0.64, 0.0, 0.0], "in_the_film's_middle": [0.64, 0.0, 0.0]}, "about_that_shift": "The film's is the crystal's, plus the mean change in each middle cation's offset from the centre of the 5 anions that are its nearest in the unstrained crystal.", "that_shift_in_the_middle_along_the_crystal's_as_percent_of_it": 100}, "levels_eV": {"the_top's_vacuum_over_the_bottom's": {"r²SCAN+rVV10": 0.0, "r²SCAN": 0.0, "PBEsol": 0.0, "LDA": 0.0}, "about_the_edges": "Against the vacuum beside each face. The film's own edges are its last filled and first empty levels, wherever in the film they lie. The crystal's edges are those of the bulk, placed by the mean potential at the middle layers' cations, so they leave out surface states and confinement.", "the_film's_own_edges": {"r²SCAN+rVV10": {"top": {"ionisation_energy": 6.95, "electron_affinity": 4.65}, "bottom": {"ionisation_energy": 6.95, "electron_affinity": 4.65}, "gap": 2.3}, "one-shot HSE06": {"top": {"ionisation_energy": 7.52, "electron_affinity": 4.31}, "bottom": {"ionisation_energy": 7.52, "electron_affinity": 4.31}, "gap": 3.21}}, "the_crystal's_edges": {"r²SCAN+rVV10": {"top": {"ionisation_energy": 6.93, "electron_affinity": 4.65}, "bottom": {"ionisation_energy": 6.93, "electron_affinity": 4.65}, "gap": 2.28}, "one-shot HSE06": {"top": {"ionisation_energy": 7.48, "electron_affinity": 4.32}, "bottom": {"ionisation_energy": 7.48, "electron_affinity": 4.32}, "gap": 3.16}}, "change_in_the_crystal's_ionisation_energy_from_the_bare_film_as_the_faces'_mean": {"r²SCAN+rVV10": 0.85, "one-shot HSE06": 0.86, "methods_agree_on_the_sign": "yes"}}, "r²SCAN+rVV10_structure": {"about": "Coordinations are Hoppe's effective ones, with their weighted bond lengths. An anion's charge is Bader's, with its hydrogens'. A face's anions are those down to 1.2 Å under its outer layer of cations.", "space_group_within_0.05_A": "P2_1", "its_cut_leaves_two_like_faces": true, "the_crystal": {"coordination": 4.0, "bond_A": 1.949, "bader_charge_e": 1.62, "anions": ["2 N on 4 cations at 1.95 Å, -1.62 e"]}, "layers_of_cations_from_the_top": {"coordination": [3.4, 4.0, 4.0, 4.0, 4.0, 4.0, 4.0, 4.0, 4.0, 3.4], "bond_A": [1.894, 1.947, 1.95, 1.948, 1.948, 1.948, 1.948, 1.95, 1.947, 1.894], "bader_charge_e": [1.62, 1.63, 1.62, 1.62, 1.62, 1.62, 1.62, 1.62, 1.63, 1.62]}, "spacings_between_them_A": [1.493, 1.621, 1.58, 1.595, 1.588, 1.595, 1.58, 1.621, 1.493], "their_changes_from_the_crystal's_percent": [-6.2, 1.8, -0.8, 0.2, -0.2, 0.2, -0.8, 1.8, -6.2], "each_face's_anions_and_any_foreign_ones_inside": {"top": ["1 N on 3 cations at 1.88 Å, -1.55 e", "1 NH on 3 cations at 1.95 Å, -1.03 e", "1 OH on 1 cation at 1.82 Å, -0.67 e"], "bottom": ["1 N on 3 cations at 1.88 Å, -1.55 e", "1 NH on 3 cations at 1.95 Å, -1.03 e", "1 OH on 1 cation at 1.82 Å, -0.67 e"]}, "cell_A": [[5.188, 0.0, 0.0], [0.0, 5.516, 0.0], [0.0, 0.0, 31.2]], "fractional_positions": {"O": "0.8377 0.6592 0.7748; 0.3382 0.8426 0.2252", "H": "0.8731 0.4876 0.7715; 0.4570 0.7508 0.7550; 0.9573 0.7507 0.2450; 0.3736 0.0142 0.2285", "Ga": "0.9901 0.8311 0.7318; 0.5282 0.1394 0.7223; 0.9964 0.3297 0.6801; 0.5046 0.6589 0.6783; 0.9998 0.8317 0.6279; 0.5024 0.1639 0.6266; 0.0004 0.3334 0.5766; 0.5018 0.6666 0.5765; 0.0014 0.8339 0.5255; 0.5016 0.1668 0.5254; 0.0017 0.3346 0.4746; 0.5014 0.6676 0.4745; 0.0020 0.8349 0.4235; 0.5006 0.1682 0.4234; 0.0027 0.3376 0.3734; 0.5001 0.6700 0.3721; 0.0050 0.8426 0.3217; 0.4967 0.1720 0.3199; 0.0286 0.3621 0.2777; 0.4905 0.6706 0.2682", "N": "0.8768 0.1591 0.7294; 0.3675 0.8317 0.7292; 0.3737 0.3300 0.6788; 0.8781 0.6630 0.6783; 0.3776 0.8312 0.6280; 0.8780 0.1658 0.6273; 0.3773 0.3335 0.5765; 0.8780 0.6667 0.5763; 0.3781 0.8337 0.5256; 0.8780 0.1672 0.5254; 0.3780 0.3343 0.4746; 0.8781 0.6678 0.4743; 0.3782 0.8349 0.4237; 0.8775 0.1680 0.4235; 0.3783 0.3358 0.3727; 0.8779 0.6704 0.3720; 0.3785 0.8387 0.3217; 0.8740 0.1714 0.3212; 0.8678 0.6698 0.2708; 0.3772 0.3425 0.2706"}}, "run_times": ["a crystal's r²SCAN+rVV10 relaxation in VASP, with steps from PET-MAD (4 atoms): 391 s on 8 vCPUs (AMD EPYC).", "a search of the faces with the learned potential PET-MAD, 5 runs (40 to 46 atoms): 118 to 221 s each on 16 vCPUs (AMD EPYC, Intel Xeon).", "a film's r²SCAN+rVV10 relaxation in VASP, with steps from PET-MAD, 4 runs (40 to 46 atoms): 918 to 1,144 s each on 16 vCPUs (AMD EPYC, Intel Xeon).", "relaxations with the learned potential PET-MAD, 2 runs (46 atoms): 29 to 33 s each on 8 vCPUs (AMD EPYC, Intel Xeon).", "a film's single points in VASP, in r²SCAN+rVV10, r²SCAN, PBEsol and the LDA, with Bader's charges by critic2, 2 runs (40 to 46 atoms): 1,073 to 1,204 s each on 16 vCPUs (Intel Xeon).", "a film's one-shot HSE06 single point in VASP, after one in r²SCAN+rVV10 (46 atoms): 1,098 s on 32 vCPUs (Intel Xeon).", "a crystal's single points in VASP, in r²SCAN+rVV10, r²SCAN, PBEsol and the LDA, with Bader's charges by critic2, 2 runs (4 atoms): 211 to 286 s each on 8 vCPUs (AMD EPYC).", "a crystal's one-shot HSE06 single point in VASP, after one in r²SCAN+rVV10, 2 runs (4 atoms): 320 to 599 s each on 8 vCPUs (AMD EPYC).", "a film's one-shot HSE06 single point in VASP, after one in r²SCAN+rVV10 (40 atoms): 1,998 s on 16 vCPUs (AMD EPYC).", "a molecule's r²SCAN+rVV10 relaxation in VASP, and its single points in the other functionals (3 atoms): 457 s on 16 vCPUs (AMD EPYC)."]}